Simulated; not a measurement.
{"material": "amorphous SiO₂/largely crystalline HfO₂ with an oxide layer of 50% Nd and 50% Sc, at 3.6×10¹⁴ cations/cm²", "family": "thinner and thicker dipole layers between amorphous silica and largely crystalline hafnia", "design": {"dopant": "Sc", "codopant": "Nd", "share": 50, "cations": 4}, "added_cations_1e14_per_cm2": {"Nd": 1.81, "Sc": 1.81}, "method": "Learned potentials made this structure. NEP89 quenched the two films, and PET-MAD relaxed them, and then, with every mass set to 25 u, melted the middle of the stack at 5000 K, held it at 3200 K for 4.5 ps, cooled it to 1400 K in 9 ps and then to 100 K, and relaxed it. r²SCAN in our DFT code at 500 eV (PAW, Γ point, dipole correction) then relaxed it for up to 12 steps, towards 0.12 eV/Å. Atoms tagged 0 stayed where the potentials put them, and those tagged 2 moved as one body. The undoped stacks' and crystalline oxides' values were calculated beforehand in our DFT code, with the same PAW files. A threshold shift is the vacuum step of a blank, which is the same stack with a layer of HfO₂, less this stack's. The learned potential is poor for open 4f shells, so it melted La in place of Nd, and only the DFT relaxation tells the two apart. There Nd is trivalent, with its 4f electrons held in the core, so their levels are left out of the gap. The blank's layer has as many cations as this one. What HSE06 adds to the blank is taken from a blank with eight. No cell was tested for whether bonds still join the silica to the hafnia.", "check_against_measurements": "At this dose the method failed its check. With La, Al and Y, mean shifts from the blank were 0.165 V off, where predicting no shift gives 0.166, though the three came out in the measured order. From the stack with no layer, which wasn't the check's zero, they were 0.05 V off. The measured values were interpolated or scaled from other doses, and the other elements and quantities are unchecked at this one. No measured shift was compared for Nd. Measured with Sc alone, in other stacks: −0.05 V for a whole film of its oxide, with fixed charge taken out (Adachi et al., ECS Transactions 11(4), 157, 2007).", "limits": "There is no silicon channel, gate metal or fixed charge, and the layer was put at the interface by hand. The potentials have no explicit long-range electrostatics. PET-MAD's energies favour large dipoles more than r²SCAN's do, so it probably exaggerates differences between layers. The slab's free faces can set its gap. The melt's height is fixed by an assumed volume for each oxide, which the added thickness mostly repeats.", "note": "This is one small glass. Its step scatters from glass to glass by 0.6 to 1.2 V, depending on the layer, so only the mean of many is a prediction. A state's shares are as our DFT code divides it among the atoms, and another division would give other shares.", "caution": "Some of these results are doubtful; see the notes after them.", "zero_of_the_shifts": "The blank only adds HfO₂ to HfO₂, which should shift nothing, yet its vacuum step lies 0.21 ± 0.05 V from that of the stack with no layer, for an unknown cause. So the zero of these shifts is unsure by about that much, and those from the blank were mostly more negative than the measured ones.", "threshold_shift_of_all_cells_V": {"mean": -0.239, "standard_error": 0.07, "cells": 127, "mean_from_the_stack_with_no_layer": -0.028}, "r2SCAN": {"vacuum_step_hafnia_less_silica_eV": -0.315, "slab_gap_eV": 3.989, "highest_filled_state_shares": {"O": 0.95, "Si": 0.0, "Hf": 0.05, "Nd": 0.0, "Sc": 0.0}, "lowest_empty_state_shares": {"O": 0.46, "Si": 0.09, "Hf": 0.12, "Nd": 0.03, "Sc": 0.3}, "threshold_shift_V": -1.579, "largest_force_left_eV_per_angstrom": 0.041, "dopants": {"Nd": {"effective_coordination_number": 5.12, "oxygen_bond_angstrom": 2.381, "share_of_its_oxygens_on_Si": 0.67, "share_of_its_oxygens_on_Hf": 0.44}, "Sc": {"effective_coordination_number": 5.57, "oxygen_bond_angstrom": 2.129, "share_of_its_oxygens_on_Si": 0.17, "share_of_its_oxygens_on_Hf": 0.83}}, "Si_O_Si_bridges": 45, "oxygens_on_one_Si": 6, "O_O_bonds": 0}, "structure_from_the_learned_potentials": {"cell_angstrom": [10.5, 10.5, 28.0], "elements": "O O O Si O Si O Si O O O Si Si O Si O Si O O Si O O O Si Si O O O Si Si O Si O Si O Si O Si O Si O O Si O Si O O O O Si O O O O O O O O O O Si O Si O Si O O O O O Si O O O O O Hf O Hf Hf Hf Hf O O O O Hf O O Hf O O Hf O O Hf O O Hf O O O Hf O O O O Hf O Hf Hf O O O Hf O Hf O Hf O Hf O O Hf O O O O O O O O O O Hf Hf O Hf O Hf O O Hf O O O O O Nd Sc O Nd O Sc", "tags": "0001011001011100000101101101110001101010100110110100101011000011010100011111211122112121222222122211211121212212221112121112222121121121221221121111111111", "positions_angstrom": [[5.747, 2.725, 7.719], [1.735, 3.892, 5.75], [0.318, 4.396, 7.896], [6.153, 3.212, 9.222], [6.294, 5.914, 7.579], [4.718, 4.696, 11.363], [1.462, 3.836, 10.07], [0.259, 4.372, 6.269], [9.318, 0.576, 5.488], [9.26, 8.416, 14.532], [5.131, 6.697, 5.483], [0.026, 9.826, 11.013], [0.693, 5.039, 9.315], [5.438, 0.682, 12.423], [8.843, 1.992, 6.148], [10.344, 5.91, 5.866], [7.461, 5.685, 8.681], [9.013, 8.357, 6.128], [1.593, 8.544, 7.852], [6.179, 7.436, 10.97], [6.5, 4.325, 5.528], [5.505, 8.627, 10.023], [1.449, 10.256, 11.728], [5.953, 2.95, 6.13], [1.606, 7.939, 9.32], [6.541, 8.226, 12.318], [3.918, 0.04, 8.715], [10.064, 5.574, 10.384], [10.318, 5.85, 11.983], [4.228, 8.931, 9.084], [9.634, 3.344, 5.659], [9.035, 6.769, 6.33], [1.346, 0.962, 8.521], [1.846, 3.834, 11.641], [5.458, 3.575, 12.304], [6.416, 5.857, 5.949], [0.34, 8.54, 10.09], [2.049, 9.017, 6.37], [6.439, 2.104, 10.373], [10.226, 0.905, 8.552], [7.195, 6.586, 10.013], [4.352, 7.884, 7.822], [3.193, 3.701, 6.478], [1.649, 6.338, 9.17], [9.709, 7.871, 13.126], [0.735, 9.336, 5.512], [2.979, 8.437, 10.038], [5.114, 6.273, 11.503], [9.304, 1.963, 7.718], [6.141, 2.065, 12.016], [8.743, 6.346, 7.903], [9.842, 10.011, 7.825], [0.633, 4.53, 12.484], [4.4, 3.028, 5.565], [9.466, 9.235, 12.123], [3.531, 5.275, 6.959], [4.987, 4.201, 9.828], [3.169, 4.73, 11.822], [7.236, 1.981, 5.813], [2.794, 10.474, 6.477], [9.833, 9.723, 6.225], [7.792, 6.409, 5.375], [1.752, 0.974, 12.784], [0.392, 1.15, 13.581], [3.943, 6.858, 6.585], [9.91, 0.584, 10.15], [7.516, 4.09, 8.998], [0.648, 7.206, 12.543], [2.828, 7.73, 5.772], [3.059, 2.506, 7.6], [2.815, 0.906, 7.83], [7.428, 2.081, 13.046], [0.738, 0.006, 16.845], [8.7, 0.299, 15.499], [7.617, 2.501, 16.958], [0.358, 7.837, 16.854], [0.435, 5.587, 22.195], [2.566, 2.481, 15.867], [9.158, 3.988, 17.121], [0.282, 1.292, 18.586], [2.186, 8.251, 21.09], [7.434, 5.588, 22.195], [9.247, 2.749, 18.972], [2.166, 2.328, 12.036], [7.436, 6.84, 20.611], [3.942, 7.644, 16.923], [9.184, 8.251, 21.093], [5.9, 2.818, 18.935], [7.433, 4.116, 20.807], [5.682, 3.0, 21.097], [0.434, 9.366, 20.807], [9.183, 4.44, 22.622], [7.436, 0.335, 22.201], [7.432, 1.589, 20.619], [9.333, 3.172, 15.101], [0.435, 0.334, 22.201], [5.689, 9.688, 22.622], [2.185, 4.438, 22.624], [2.058, 3.825, 17.375], [1.966, 2.596, 18.919], [7.437, 9.369, 20.804], [5.629, 8.047, 18.925], [7.447, 6.954, 18.51], [0.232, 2.546, 17.038], [5.68, 1.632, 22.573], [5.376, 9.671, 14.948], [2.183, 6.88, 22.562], [0.392, 6.6, 18.448], [5.684, 6.883, 22.565], [3.933, 5.587, 22.193], [5.804, 3.889, 17.283], [3.931, 4.114, 20.805], [9.182, 9.686, 22.625], [9.186, 1.63, 22.573], [2.16, 8.86, 16.768], [9.217, 8.004, 18.938], [5.464, 9.078, 16.977], [2.182, 1.628, 22.576], [10.29, 1.408, 15.401], [5.682, 4.442, 22.619], [3.95, 1.219, 15.441], [5.894, 5.584, 18.429], [3.924, 4.637, 17.168], [2.182, 2.997, 21.1], [0.434, 6.839, 20.61], [3.935, 6.84, 20.609], [2.187, 9.685, 22.62], [8.937, 5.549, 18.383], [9.187, 6.881, 22.567], [6.125, 0.138, 17.874], [2.134, 8.032, 18.813], [0.434, 1.587, 20.618], [2.149, 5.469, 18.75], [3.003, 0.548, 13.725], [9.182, 2.999, 21.099], [3.944, 6.427, 18.516], [3.932, 1.588, 20.618], [5.687, 8.251, 21.091], [0.458, 5.036, 16.965], [3.937, 0.335, 22.2], [3.939, 9.367, 20.806], [9.098, 0.165, 18.345], [7.429, 1.35, 18.567], [0.434, 4.114, 20.808], [7.366, 8.198, 16.872], [3.629, 10.347, 16.861], [7.332, 4.733, 16.142], [5.433, 2.564, 15.579], [7.373, 10.052, 13.586], [7.376, 3.06, 14.858], [2.49, 8.56, 14.841], [3.858, 8.856, 13.254], [8.944, 6.434, 12.656], [9.27, 9.135, 16.786]]}, "structure_after_r2SCAN": {"cell_angstrom": [10.5, 10.5, 28.0], "elements": "O O O Si O Si O Si O O O Si Si O Si O Si O O Si O O O Si Si O O O Si Si O Si O Si O Si O Si O Si O O Si O Si O O O O Si O O O O O O O O O O Si O Si O Si O O O O O Si O O O O O Hf O Hf Hf Hf Hf O O O O Hf O O Hf O O Hf O O Hf O O Hf O O O Hf O O O O Hf O Hf Hf O O O Hf O Hf O Hf O Hf O O Hf O O O O O O O O O O Hf Hf O Hf O Hf O O Hf O O O O O Nd Sc O Nd O Sc", "tags": "0001011001011100000101101101110001101010100110110100101011000011010100011111211122112121222222122211211121212212221112121112222121121121221221121111111111", "positions_angstrom": [[5.747, 2.725, 7.719], [1.735, 3.892, 5.75], [0.318, 4.396, 7.896], [6.153, 3.204, 9.205], [6.294, 5.914, 7.579], [4.699, 4.624, 11.343], [1.492, 3.889, 10.014], [0.259, 4.372, 6.269], [9.318, 0.576, 5.488], [8.978, 8.391, 14.378], [5.131, 6.697, 5.483], [-0.063, 9.796, 10.972], [0.674, 5.063, 9.299], [5.236, 0.544, 12.151], [8.843, 1.992, 6.148], [10.344, 5.91, 5.866], [7.461, 5.685, 8.681], [9.013, 8.357, 6.128], [1.593, 8.544, 7.852], [6.139, 7.385, 10.961], [6.5, 4.325, 5.528], [5.468, 8.584, 10.019], [1.386, 10.208, 11.646], [5.953, 2.95, 6.13], [1.578, 7.952, 9.323], [6.446, 8.18, 12.307], [3.918, 0.04, 8.715], [10.007, 5.538, 10.34], [10.23, 5.801, 11.947], [4.21, 8.929, 9.083], [9.634, 3.344, 5.659], [9.035, 6.769, 6.33], [1.346, 0.962, 8.521], [1.822, 3.836, 11.586], [5.45, 3.462, 12.238], [6.416, 5.857, 5.949], [0.276, 8.524, 10.038], [2.049, 9.017, 6.37], [6.422, 2.027, 10.27], [10.226, 0.905, 8.552], [7.194, 6.595, 9.999], [4.352, 7.884, 7.822], [3.193, 3.701, 6.478], [1.623, 6.36, 9.163], [9.519, 7.821, 13.018], [0.735, 9.336, 5.512], [2.953, 8.452, 10.044], [5.118, 6.186, 11.462], [9.304, 1.963, 7.718], [6.03, 1.904, 11.872], [8.743, 6.346, 7.903], [9.842, 10.011, 7.825], [0.599, 4.508, 12.433], [4.4, 3.028, 5.565], [9.327, 9.199, 12.017], [3.531, 5.275, 6.959], [4.96, 4.154, 9.8], [3.167, 4.678, 11.842], [7.236, 1.981, 5.813], [2.794, 10.474, 6.477], [9.833, 9.723, 6.225], [7.792, 6.409, 5.375], [1.641, 0.996, 12.624], [0.242, 1.227, 13.32], [3.943, 6.858, 6.585], [9.868, 0.588, 10.128], [7.516, 4.09, 8.998], [0.488, 7.185, 12.493], [2.828, 7.73, 5.772], [3.059, 2.506, 7.6], [2.815, 0.906, 7.83], [7.284, 1.836, 12.917], [0.502, 0.132, 16.575], [8.535, 0.367, 15.269], [7.371, 2.617, 16.609], [0.121, 7.952, 16.556], [0.155, 5.706, 21.87], [2.274, 2.541, 15.586], [8.886, 4.127, 16.781], [0.02, 1.426, 18.28], [1.906, 8.37, 20.765], [7.154, 5.707, 21.87], [8.964, 2.893, 18.646], [2.106, 2.294, 11.825], [7.156, 6.959, 20.286], [3.673, 7.738, 16.606], [8.904, 8.37, 20.768], [5.647, 2.974, 18.599], [7.153, 4.235, 20.482], [5.402, 3.119, 20.772], [0.154, 9.485, 20.482], [8.903, 4.559, 22.297], [7.156, 0.454, 21.876], [7.152, 1.708, 20.294], [9.072, 3.256, 14.762], [0.154, 0.453, 21.876], [5.409, 9.807, 22.298], [1.904, 4.556, 22.3], [1.772, 3.949, 17.056], [1.69, 2.724, 18.598], [7.157, 9.488, 20.479], [5.357, 8.194, 18.623], [7.175, 7.07, 18.198], [-0.046, 2.686, 16.733], [5.399, 1.751, 22.249], [5.202, 9.798, 14.731], [1.903, 6.999, 22.238], [0.133, 6.71, 18.132], [5.404, 7.002, 22.24], [3.653, 5.706, 21.868], [5.533, 4.049, 16.956], [3.651, 4.233, 20.48], [8.902, 9.805, 22.3], [8.906, 1.749, 22.249], [1.92, 8.949, 16.404], [8.955, 8.138, 18.601], [5.196, 9.189, 16.761], [1.902, 1.746, 22.251], [10.081, 1.524, 15.12], [5.402, 4.561, 22.294], [3.729, 1.328, 15.291], [5.614, 5.742, 18.082], [3.64, 4.753, 16.851], [1.902, 3.116, 20.775], [0.154, 6.958, 20.285], [3.655, 6.959, 20.285], [1.907, 9.804, 22.296], [8.657, 5.684, 18.042], [8.907, 7.0, 22.242], [5.854, 0.34, 17.491], [1.888, 8.102, 18.502], [0.154, 1.706, 20.293], [1.859, 5.555, 18.444], [2.901, 0.656, 13.566], [8.902, 3.118, 20.774], [3.634, 6.537, 18.204], [3.651, 1.707, 20.293], [5.407, 8.37, 20.766], [0.184, 5.17, 16.628], [3.656, 0.454, 21.876], [3.659, 9.486, 20.482], [8.83, 0.305, 18.077], [7.167, 1.509, 18.242], [0.154, 4.233, 20.483], [7.1, 8.346, 16.594], [3.367, 10.425, 16.651], [7.073, 4.847, 15.799], [5.164, 2.707, 15.295], [7.236, 9.987, 13.551], [7.111, 3.139, 14.561], [2.273, 8.721, 14.507], [3.838, 9.073, 12.993], [8.813, 6.339, 12.574], [9.042, 9.252, 16.618]]}, "notes_on_the_results": {"known_limit": "Where our DFT code holds a lanthanide's 4f shell in the core, it uses pslibrary's PAW files with an added f projector. That projector was set by agreement with VASP, so a repeat in VASP isn't wholly independent. "}, "run_times": ["melt and quench of 2 cells with the learned potential PET-MAD, 64 runs (154 atoms): 2,997 to 4,966 s each on 4 vCPUs (AMD EPYC, Intel Xeon).", "r²SCAN relaxation in our DFT code, 128 runs (154 atoms): 98 to 805 s each on 16 vCPUs (AMD EPYC, Intel Xeon).", "HSE06 single point in our DFT code, 4 runs (154 atoms): 372 to 585 s each on 16 vCPUs (AMD EPYC)."]}